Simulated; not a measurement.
{"formula": "CaSi2", "space_group": "I4_1/amd", "property": "surface energy and work function", "of": {"face": "(1 0 1)", "termination": "Ca, with Si at 0.67 Å beneath it as cut"}, "method": {"name": "r²SCAN on a slab", "program": "dft", "known_error": "In our r²SCAN tests, work functions were 0.2 eV too low on average and up to 0.7 (37 faces of 16 crystals), and five elements' mean surface energies within 21% of measurement; compounds' are untested."}, "notes": ["The surface stress is rough: in our test on one face of a metal, it went from 0.8 to 1.9 N/m with the mesh and the thickness.", "The cut breaks 33.1 Ca–Si (3.09 to 3.22 Å) and 3.3 Si–Si (2.39 Å) bonds per nm², for the two new faces together.", "The slab is bare and stoichiometric. A learned potential (PET-OMat) chose its cut and starting positions, from which r²SCAN relaxed it. A reconstruction may have been missed, and no other thickness was tried.", "The remaining notes are on the crystal's structure and ground state.", "A real form can lie above another if it is made at high pressure or temperature. DFT can also misrank two forms, as r²SCAN puts rutile above anatase, and hcp Co above bcc."], "values": {"surface_energy_J_per_m2": 0.77, "work_function_eV": 2.72, "tensile_surface_stress_averaged_over_directions_N_per_m": 0.4, "outer_atoms_move_out_from_slab_middle_A": {"Ca": -0.29}}, "structure": {"origin_choice": 2, "cell": {"a": 4.261, "c": 13.516}, "sites": [["Ca", "4a", 0, 0.75, 0.125], ["Si", "8e", 0, 0.25, 0.2902]], "relaxed_in": "r²SCAN", "starting_structure": "a calculated one from the Materials Project", "slab": {"atoms": 24, "thickness_A": 16.3, "surface_cell": {"a": 4.26, "b": 7.4, "gamma": 106.7}}}, "ground_state": {"method": "r²SCAN", "program": "dft", "energy_above_hull_meV_per_atom": 24, "magnetic_order": "none"}, "notes_on_the_results": {"notes": ["The remaining notes are on the crystal's structure and ground state.", "The crystal lies 24 meV per atom above another structure of this formula, one from the Materials Project in space group R-3m."]}, "run_times": {"this_property": ["The learned potential PET-OMat, first guess at the structure, which DFT may not use (6 atoms): 9 s on 4 vCPUs (AMD EPYC).", "The learned potential PET-OMat, screening and relaxations of candidate slabs, 3 runs (at most 112 atoms): from 30 s (1 face) to 2.4 min (12 faces) on 16 vCPUs (AMD EPYC), summing to 3.5 min.", "r²SCAN relaxation in a fixed cell, 5 runs (cell with vacuum): from 18 s (24 atoms, 36 k-points, 4 steps) to 32 s (24 atoms, 45 k-points, 6 steps) on 16 vCPUs (AMD EPYC), summing to 2.1 min.", "r²SCAN single point, 7 runs: from 14 s (12 atoms, 810 k-points) to 46 s (24 atoms, 104 k-points, cell with vacuum) on 16 vCPUs (AMD EPYC), summing to 3.1 min.", "r²SCAN single point, 2 runs (6 atoms): 49 s (1,728 k-points) and 54 s (1,664 k-points) on 4 vCPUs (AMD EPYC).", "Together these used 2.5 vCPU-hours.", "These runs were for 5 cuts of its faces together."]}}